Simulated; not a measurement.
{"formula": "LaYbAl3O7", "space_group": "P2_1", "property": "relaxed structure and formation energy", "method": {"name": "r²SCAN", "program": "dft", "known_error": "On oxides and halides in our tests, it missed measured formation enthalpies by 0.07 eV per atom and volumes by 1% on average. Its competing phases and elements may have used any of our builds. Put on one zero, their energies agreed within 0.13 meV per atom in nine of ten, but about one magnetic run in fifty ended in another state."}, "notes": ["A learned potential took the relaxation's first steps, and DFT finished it. No distortion of lower symmetry was looked for, except any that an order of spins or orbitals brings, so the crystal may be unstable against one.", "The hull is built from a list of measured and predicted phases of these elements, in the same method. Most of those were relaxed by a learned potential and then loosely by DFT, which in a few left the potential's cell as it was.", "A label such as Al1 counts that element's sites, in the structure's order.", "The formation energy is relative to double hcp La, fcc Yb, fcc Al and O₂ molecules.", "r²SCAN binds trivalent Yb too weakly, by about 0.6 eV for each Yb atom beyond its usual error, and divalent YbCl₂ by 0.4, in our tests against measurement."], "caution": "Some of these results are doubtful; see the notes after them.", "structure": {"cell": {"a": 5.163, "b": 7.811, "c": 7.795, "beta": 90.22}, "sites": [["La", "2a", 0.0043, 0, 0.0962], ["Yb", "2a", 0.0208, 0.3228, 0.4175], ["Al", "2a", 0.4589, 0.8057, 0.8852], ["Al", "2a", 0.4643, 0.5181, 0.5984], ["Al", "2a", 0.5004, 0.1609, 0.7567], ["O", "2a", 0.1998, 0.0169, 0.3912], ["O", "2a", 0.2053, 0.2985, 0.1084], ["O", "2a", 0.3053, 0.0034, 0.8512], ["O", "2a", 0.2999, 0.7396, 0.0766], ["O", "2a", 0.3109, 0.3282, 0.6715], ["O", "2a", 0.3152, 0.5592, 0.4006], ["O", "2a", 0.3203, 0.6717, 0.732]], "relaxed_in": "r²SCAN", "before_relaxation": {"source": "a guess, made by putting other elements into another crystal's structure, and relaxing or resizing it with learned potentials", "space_group": "P2_1", "cell": {"a": 5.152, "b": 7.805, "c": 7.795, "beta": 90.53}, "sites": [["La", "2a", 0.0048, 0, 0.0951], ["Yb", "2a", 0.0207, 0.3266, 0.4153], ["Al", "2a", 0.458, 0.8066, 0.8845], ["Al", "2a", 0.4631, 0.5194, 0.5984], ["Al", "2a", 0.4983, 0.1622, 0.7565], ["O", "2a", 0.2, 0.0194, 0.3911], ["O", "2a", 0.2052, 0.2991, 0.109], ["O", "2a", 0.3024, 0.0041, 0.8493], ["O", "2a", 0.3016, 0.7416, 0.0764], ["O", "2a", 0.3094, 0.3292, 0.6696], ["O", "2a", 0.3153, 0.5609, 0.3997], ["O", "2a", 0.3176, 0.6722, 0.7318]]}}, "values": {"formation_energy_eV_per_atom": -3.408, "energy_above_hull_meV_per_atom": 22, "cohesive_energy_eV_per_atom": 6.46, "band_gap_eV": 0.0, "states_at_fermi_level_per_eV_per_atom": 0.16, "unenhanced_sommerfeld_coefficient_mJ_per_K2_per_mol_of_atoms": 0.38, "density_g_per_cm3": 5.33, "volume_Å3_per_atom": 13.1, "magnetic_order": "none", "formation_energy_with_spin_orbit_eV_per_atom": -3.401, "band_gap_with_spin_orbit_eV": 0.0, "states_at_fermi_level_with_spin_orbit_per_eV_per_atom": null, "dimensions_of_bonding": 3, "is_polar": true, "nearest_neighbours_Å": {"Al–O": 1.74, "Yb–O": 2.4, "La–O": 2.47}, "neighbours": {"La": "8 O at 2.47 to 2.79 Å [distorted LaO₈ square antiprism]", "Yb": "8 O (6 at 2.40 to 2.60 and 2 at 3.03 to 3.05 Å)", "Al1, Al2 and Al3": "4 O at 1.74 to 1.78 Å [AlO₄ tetrahedron, angles 100 to 119°]", "O1": "1 Al at 1.74 Å, 2 Yb at 2.41 and 2.57 Å and 1 La at 2.51 Å", "O2": "1 Al at 1.74 Å, 2 La at 2.49 and 2.55 Å and 1 Yb at 2.60 Å", "O3": "2 Al at 1.75 and 1.76 Å (115° apart), 1 La at 2.47 Å and 1 Yb at 3.03 Å", "O4": "2 Al at 1.77 and 1.78 Å (117° apart) and 2 La at 2.55 and 2.79 Å", "O5 and O7": "2 Al at 1.74 to 1.78 Å (120 to 130° apart), 1 Yb at 2.42 to 2.48 Å and 1 La at 2.53 to 2.78 Å", "O6": "2 Al at 1.75 Å (118° apart) and 2 Yb at 2.40 and 3.05 Å"}, "shortest_distances_of_other_pairs_Å": {"Al–Al": 2.96, "Yb–Al": 3.09, "La–Al": 3.25, "La–Yb": 3.55}, "lowest_mixture_of_other_formulas": [{"formula": "LaAlO3", "space_group": "R-3c", "share_of_atoms": 0.417, "formation_energy_eV_per_atom": -3.617, "structure_is_from": "the Materials Project"}, {"formula": "Al2O3", "space_group": "R-3c", "share_of_atoms": 0.294, "formation_energy_eV_per_atom": -3.308, "structure_is_from": "the Materials Project"}, {"formula": "Yb2AlO4", "space_group": "I4/mmm", "share_of_atoms": 0.275, "formation_energy_eV_per_atom": -3.435, "structure_is_by_analogy": true}, {"formula": "YbAl2", "space_group": "Fd-3m", "share_of_atoms": 0.015, "formation_energy_eV_per_atom": -0.492, "structure_is_from": "the Materials Project"}], "energy_above_that_mixture_meV_per_atom": 22}, "notes_on_the_results": {"notes": ["The values with spin–orbit coupling rest on a further run, with no atom moved. All the others leave it out. The states vary steeply with energy near the Fermi level, so their average can be far from the density at that level itself.", "The states at the Fermi level are averaged over about 0.1 eV. Its bands overlap so little that this average may be what gives it most of them, so they and the Sommerfeld coefficient are only rough.", "Through its 8 O, La shares a face with 1 Yb, edges with 2 La, 2 Yb and 3 Al, and corners with 7 Al. Through its 8 O, Yb shares a face with 1 La, edges with 2 La, 2 Yb and 3 Al, and corners with 7 Al. Through its 4 O, Al1 shares edges with 2 La and 1 Yb, and corners with 2 La, 1 Yb and 3 Al (Al–O–Al 115 to 130°). Through its 4 O, Al2 shares edges with 1 La and 2 Yb, and corners with 1 La, 2 Yb and 3 Al (Al–O–Al 118 to 130°). Through its 4 O, Al3 shares corners with 4 La, 4 Yb and 4 Al (Al–O–Al 115 to 120°).", "Another structure of this formula, one built by analogy with a form of CaLaAl₃O₇, in space group Cmm2, lies 2 meV per atom above the crystal, which counts as a tie, and has nearly the same volume.", "The relaxed crystal is itself among the listed phases, one built by analogy with a form of CaLaAl₃O₇.", "No lower state came from starting with parallel spins.", "Any gap is under 0.05 eV, as the valence and conduction bands touch or nearly do. They are at most 0.01 eV apart. r²SCAN puts ytterbium's filled 4f states too high, which often closes a gap. In that functional the crystal's electrons nearly fill whole bands, so the real one may well be a semiconductor.", "With spin–orbit coupling it has no gap, as the valence and conduction bands touch."]}, "run_times": {"relaxation_and_ground_state": ["The learned potential PET-MAD, first guess at the structure, which DFT may not use (24 atoms): 16 s on 4 vCPUs (AMD EPYC).", "r²SCAN single point, 2 runs (24 atoms): 43 s (54 k-points, light settings) and 55 s (24 k-points, spin-polarised) on 4 vCPUs (Intel Xeon).", "r²SCAN single point, 3 runs (24 atoms): from 12 s (54 k-points, spin-polarised, light settings) to 33 s (300 k-points) on 16 vCPUs (Intel Xeon), summing to 57 s.", "r²SCAN relaxation (24 atoms, 126 k-points, 6 steps): 34 s on 16 vCPUs (Intel Xeon).", "r²SCAN single point with band energies, 2 runs (24 atoms, 144 k-points): 26 s (bands at 20 k-points) and 72 s (bands at 218 k-points) on 16 vCPUs (Intel Xeon).", "r²SCAN single point with density of states (24 atoms, 54 k-points, 432-point k-mesh for the density of states): 55 s on 16 vCPUs (Intel Xeon).", "r²SCAN+SOC single point with density of states (24 atoms, 54 k-points, 432-point k-mesh for the density of states): 3.3 min on 16 vCPUs (Intel Xeon).", "r²SCAN+SOC single point with band energies (24 atoms, 54 k-points, bands at 14 k-points): 47 s on 16 vCPUs (Intel Xeon).", "Together these used 2.3 vCPU-hours."]}}